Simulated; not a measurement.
{"formula": "Ba2TmReO6", "space_group": "Fm-3m", "property": "electric field gradients and quadrupole couplings", "method": {"name": "r²SCAN", "program": "our DFT code", "known_error": "In our tests on 74 crystals, none a known magnet or with a U, 83 quadrupole couplings lay typically 10% from the measured ones, but small ones can be far off, and in four salts with nearly degenerate d orbitals Fe's Mössbauer splittings were mostly 1.6 to 3 times too large."}, "notes": ["The gradients are for atoms at rest. Vzz is the tensor's principal value of largest size. A coupling is the size of eQVzz/h, for the isotope's tabulated quadrupole moment Q (Stone, IAEA, INDC(NDS)-0833, 2021).", "Spin–orbit coupling is left out, which can move the gradients at and beside Re. In our tests it moved some heavy elements' by next to nothing, and Bi's in Bi₂Se₃ by over half.", "The gradients are those of the magnetic state, whose order, uneven filling of the orbitals or slight distortion can give a site a gradient or an asymmetry that the structure's symmetry forbids. Where it makes a site's atoms differ, the largest is given. An NQR line leaves out the hyperfine field of that order, which would split it.", "In our tests on five metals of lanthanides with 4f in the core, each relaxed in both codes, our DFT code's and VASP's gradients at atoms other than the lanthanide and Pt differed by up to a quarter, and small ones and their asymmetries by more.", "Any hyperfine field from the 4f moments of Tm is left out.", "The remaining notes are on the crystal's structure and ground state.", "Tm is calculated as trivalent, with its 4f electrons held in the core, so their moment and levels are left out. Its PAW file is pslibrary's, regenerated with an added f projector that was set by agreement with VASP.", "Without a U, r²SCAN can turn an insulating oxide or halide with moments into a metal.", "The ground state's values with spin–orbit coupling are our DFT code's without it, plus the changes that VASP finds in r²SCAN, since our DFT code can't add it with our PAW files that hold 4f electrons in the core.", "The magnetic orders were compared without spin–orbit coupling, which is strong on Re, and can change which is lowest.", "r²SCAN can give a metal moments that are too large, or that the real one lacks, and can choose the wrong order."], "caution": "The crystal's structure or ground state is in some doubt; see the notes after the results.", "values": {"sites": {"Ba": {"Vzz_1e21_V_per_m2": 0.0}, "Tm": {"Vzz_1e21_V_per_m2": 0.0}, "Re": {"Vzz_1e21_V_per_m2": 0.0}, "O": {"Vzz_1e21_V_per_m2": 2.54, "asymmetry": 0.0, "Vzz_axis": "along ⟨100⟩ (along its bonds to Re and Tm)", "isotope": "17O", "quadrupole_coupling_size_MHz": 1.57, "highest_NQR_line_MHz": 0.472}}}, "structure": {"cell": {"a": 8.321}, "sites": [["Ba", "8c", 0.25, 0.25, 0.25], ["Tm", "4a", 0, 0, 0], ["Re", "4b", 0.5, 0.5, 0.5], ["O", "24e", 0.2634, 0, 0]], "relaxed_in": "r²SCAN", "starting_structure": "a calculated one from the Materials Project"}, "ground_state": {"method": "r²SCAN", "program": "our DFT code", "energy_above_hull_meV_per_atom": 0, "magnetic_order_without_4f_moments": "ferromagnetic", "kind_of_order_is_decided_in_this_method": false}, "notes_on_the_results": {"notes": ["Among the atoms of O, Vzz lies along 3 different directions.", "By Löwdin's projections, O's p orbital along the axis of Vzz holds 1.61 electrons, and the two across it 1.68 each on average. These counts move charge from anions to cations, so they compare only between sites with like neighbours, and to about 0.03 electron. In our tests an imbalance of under 0.2 electron followed the gradient poorly.", "The remaining notes are on the crystal's structure and ground state.", "The magnetic order is undecided, since the lowest states are too close to rank with confidence.", "The Re ions lie on a symmetry axis and, by a rough count from the net moment, may have their d level partly filled. Uniform strains that split it led to no clearly lower state, but no run started from a Jahn–Teller distortion that alternates from ion to ion. So r²SCAN could have missed a gap that needs such a distortion, or an order of the orbitals or charges.", "Spin–orbit coupling takes the ground state's density of states at the Fermi level from 0.40 to 0.24 per eV per atom."]}, "run_times": {"this_property": ["Our DFT code, r²SCAN single point with electric field gradients, 2 runs (10 atoms, spin-polarised): 17 s (11×11×11 k-mesh) and 22 s (14×14×14 k-mesh) on 16 vCPUs (AMD EPYC).", "Our DFT code, r²SCAN single point (10 atoms, 9×9×9 k-mesh, spin-polarised): 28 s on 4 vCPUs (AMD EPYC).", "Together these used 12 vCPU-minutes."]}}